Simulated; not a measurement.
{"formula": "Cd2UO5", "space_group": "C2/c", "property": "Raman spectrum", "method": {"name": "harmonic modes at Γ, from force constants, Born charges and Raman tensors by perturbation theory in r²SCAN, with Placzek's formula for a powder's areas at 532 nm and 300 K, off resonance", "program": "The DFT code, with our own scripts for the modes, their symmetries and their areas", "known_error": "In our tests on 40 insulators, half of 110 measured Raman lines were met within 1.4%, and nine in ten within 7%; the line of largest area was the one that is measured strongest in 8 of 10 crystals (whose spectra we took from memory), and no efficiency was set against a measured one."}, "notes": ["Strongest means of largest area. Widths aren't calculated, and a narrow line may stand taller.", "Only a few kinds of bond are examined in naming a mode's motion, so it may also stretch others.", "The vibrations are calculated without spin–orbit coupling, which can shift them with such heavy atoms.", "The remaining notes are on the crystal's structure and ground state.", "Where empty 5f levels set the gap, that in r²SCAN can be far narrower than a hybrid functional's, and we haven't tested it against measurement.", "With spin–orbit coupling a gap in r²SCAN is usually too narrow, so it needn't be nearer the real one than the gap without."], "caution": "Some of these results are doubtful; see the notes after them.", "values": {"lines_allowed_by_symmetry": 21, "strongest_line_cm-1": 716, "strongest_line_percent_of_area": 40, "strongest_line_efficiency_1e-9_per_cm_per_sr": 580, "total_efficiency_1e-9_per_cm_per_sr": 1500, "lines": [{"frequency_cm-1": 32, "symmetry": "Ag", "area_percent_of_strongest": null, "kinetic_energy_and_motion": "Cd 87%"}, {"frequency_cm-1": 68, "symmetry": "Bg", "area_percent_of_strongest": 10, "kinetic_energy_and_motion": "Cd 70%, O 30%"}, {"frequency_cm-1": 101, "symmetry": "Bg", "area_percent_of_strongest": 22, "kinetic_energy_and_motion": "Cd 86%"}, {"frequency_cm-1": 106, "symmetry": "Ag", "area_percent_of_strongest": 3, "kinetic_energy_and_motion": "Cd 91%"}, {"frequency_cm-1": 122, "symmetry": "Bg", "area_percent_of_strongest": "<1", "kinetic_energy_and_motion": "Cd 76%, O 24%"}, {"frequency_cm-1": 145, "symmetry": "Ag", "area_percent_of_strongest": 2, "kinetic_energy_and_motion": "Cd 79%, O 21%"}, {"frequency_cm-1": 192, "symmetry": "Bg", "area_percent_of_strongest": 2, "kinetic_energy_and_motion": "O 54%, Cd 46%"}, {"frequency_cm-1": 195, "symmetry": "Ag", "area_percent_of_strongest": 5, "kinetic_energy_and_motion": "O 85%, Cd 15%"}, {"frequency_cm-1": 208, "symmetry": "Bg", "area_percent_of_strongest": "<1", "kinetic_energy_and_motion": "O 96%"}, {"frequency_cm-1": 220, "symmetry": "Ag", "area_percent_of_strongest": 7, "kinetic_energy_and_motion": "O 82%, Cd 18%"}, {"frequency_cm-1": 223, "symmetry": "Bg", "area_percent_of_strongest": 2, "kinetic_energy_and_motion": "O 89%"}, {"frequency_cm-1": 240, "symmetry": "Ag", "area_percent_of_strongest": 39, "kinetic_energy_and_motion": "O 97%"}, {"frequency_cm-1": 361, "symmetry": "Bg", "area_percent_of_strongest": 2, "kinetic_energy_and_motion": "O 98%"}, {"frequency_cm-1": 369, "symmetry": "Ag", "area_percent_of_strongest": 25, "kinetic_energy_and_motion": "O 99%"}, {"frequency_cm-1": 389, "symmetry": "Ag", "area_percent_of_strongest": "<1", "kinetic_energy_and_motion": "O 96%"}, {"frequency_cm-1": 409, "symmetry": "Bg", "area_percent_of_strongest": 16, "kinetic_energy_and_motion": "O 99%; stretches U–O"}, {"frequency_cm-1": 469, "symmetry": "Bg", "area_percent_of_strongest": 2, "kinetic_energy_and_motion": "O 97%"}, {"frequency_cm-1": 482, "symmetry": "Ag", "area_percent_of_strongest": 9, "kinetic_energy_and_motion": "O 98%"}, {"frequency_cm-1": 487, "symmetry": "Bg", "area_percent_of_strongest": 4, "kinetic_energy_and_motion": "O 99%; stretches U–O"}, {"frequency_cm-1": 716, "symmetry": "Ag", "area_percent_of_strongest": 100, "kinetic_energy_and_motion": "O 100%; stretches U–O"}, {"frequency_cm-1": 719, "symmetry": "Bg", "area_percent_of_strongest": "<1", "kinetic_energy_and_motion": "O 100%; stretches U–O"}], "optical_modes_by_where_symmetry_allows_them": {"Raman": "10Ag + 11Bg", "infrared": "12Au + 12Bu"}, "mean_electronic_permittivity": 4.48}, "structure": {"cell": {"a": 11.642, "b": 5.368, "c": 8.045, "beta": 111.25}, "sites": [["Cd", "8f", 0.1503, 0.4813, 0.2776], ["U", "4a", 0, 0, 0], ["O", "4e", 0, 0.1943, 0.25], ["O", "8f", 0.0906, 0.2954, 0.9681], ["O", "8f", 0.1656, 0.1723, 0.6377]], "relaxed_in": "r²SCAN", "starting_structure": "a calculated one from the Materials Project"}, "ground_state": {"method": "r²SCAN", "program": "dft", "energy_above_hull_meV_per_atom": 22, "magnetic_order": "none"}, "notes_on_the_results": {"notes": ["Its lines under 50 cm⁻¹ aren't counted among the strongest, in the shares or in the efficiencies. They lie close to the laser's own line, and their areas go nearly as the inverse square of an unsure frequency. As calculated, and in percent of the strongest line above 50 cm⁻¹, the area is 41 at 32 cm⁻¹.", "In the vibration at 716 cm⁻¹, with the largest move of an atom taken as 0.1 Å, the first-order changes of length include +0.02 to +0.10 Å for U–O (1.97 to 2.27 Å long, and changing most at 1.97) and −0.09 to −0.01 Å for Cd–O (2.16 to 2.53 Å long, and changing most at 2.24).", "For the three strongest lines above 50 cm⁻¹, the sites with at least 15% of the kinetic energy are: O2 (52%) and O3 (43%) in the Ag line at 716 cm⁻¹; O2 (75%) and O1 (19%) in the Ag line at 240 cm⁻¹; O1 (60%) and O2 (34%) in the Ag line at 369 cm⁻¹. An element's sites are numbered in the structure's order.", "With a least direct gap of only 2.26 eV in r²SCAN, the Raman strengths are rough, and in our test a gap of 1.2 eV gave ZnO the wrong strongest line. They grow fast as a gap narrows, so any error in the gap shows in them, and a laser of 2.33 eV that is near the real gap, or above it, gives other strengths, by resonance.", "A compound of uranium(VI) may be coloured, and near resonance with the laser, even where its calculated gap is wide. In our own test HSE06 gave Cs₂UO₂Cl₄, in space group C2/m, a gap of 4.2 eV, whereas that crystal starts to absorb at 2.5 eV (as quoted by Oher et al., arXiv:1912.05408).", "A separate calculation of its harmonic spectrum, by frozen waves, found no imaginary mode at its own wavevectors."]}, "run_times": {"this_property": ["r²SCAN DFPT Γ-point phonons, permittivity and Born charges with their ground state (16 atoms, 72 k-points, 288-point k-mesh for the field's response in a reduced basis): 12 min on 16 vCPUs (AMD EPYC).", "r²SCAN DFPT Raman tensors and χ⁽²⁾ with their ground state (16 atoms, 75 k-points, 144-point k-mesh for the field's response in a reduced basis): 24 min on 16 vCPUs (Intel Xeon).", "Together these used 9.5 vCPU-hours."]}}